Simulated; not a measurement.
{"formula": "C14H18Cl2N2Pt", "space_group": "P2_1/c", "property": "orbital make-up of the electronic states", "method": {"name": "r²SCAN+rVV10, with Löwdin's projections of the states", "program": "our DFT code", "known_error": "In our tests on 61 crystals, our DFT code and VASP agreed within 0.05 eV on a centre and 1 point on a share nine times in ten, but another choice of orbitals often changes a share by 10 to 60% of itself, and typically moves a centre by 0.1 eV, or by 0.3 for an early metal's d and 0.7 for a metal's p."}, "notes": ["Our DFT code projects the states on free atoms' orbitals, made orthogonal by Löwdin's method, and our own script averages over energy, so counts and shares are approximate.", "A shell's centre is the mean energy of the middle 80% of its filled states, over all its element's atoms, and its marks are the means around their 10% and 90% points. Its count includes its share of the bonds, so a formally empty shell has one too.", "What a shell has below the lowest energy that is counted, as in the 2s bands of N, O and F, is left out, so its count can be short.", "Energies are from the valence-band top, and states are counted down to −12 eV. A shell may have gaps between its marks, so its centre is a mean and needn't be a level. Weight in a distant band can pull a mark far out, and the centre too.", "The shares of the highest filled and the lowest empty state are means over any states that are degenerate with them. Those within 0.3 eV can differ, since a flatter band nearby can outweigh that state.", "The rest of the states lies in shells that aren't named, such as most elements' outer s, or in no orbital, as between the atoms. Most metals' empty p shells aren't projected on, so their neighbours' counts and shares take in part of that weight.", "These states are calculated without spin–orbit coupling, which would split Pt 5d.", "The remaining notes are on the crystal's structure and ground state.", "In a crystal of molecules, the gap in r²SCAN+rVV10 was typically 35 to 45% narrower than by G₀W₀ in our tests.", "With spin–orbit coupling a gap in r²SCAN+rVV10 is usually too narrow, so it needn't be nearer the real one than the gap without."], "structure": {"cell": {"a": 7.711, "b": 7.135, "c": 14.576, "beta": 115.51}, "sites": [["N", "4e", 0.1247, 0.0739, 0.1482], ["H", "4e", 0.0662, 0.6842, 0.6923], ["H", "4e", 0.1941, 0.1606, 0.618], ["H", "4e", 0.2032, 0.6019, 0.8759], ["H", "4e", 0.2831, 0.1583, 0.9731], ["H", "4e", 0.2998, 0.5701, 0.3453], ["H", "4e", 0.3581, 0.5719, 0.2402], ["H", "4e", 0.3721, 0.1116, 0.5103], ["H", "4e", 0.4758, 0.5157, 0.6398], ["H", "4e", 0.4836, 0.7156, 0.5121], ["Pt", "2a", 0, 0, 0], ["C", "4e", 0.1286, 0.548, 0.7194], ["C", "4e", 0.2039, 0.2446, 0.1781], ["C", "4e", 0.2082, -0.0015, 0.3212], ["C", "4e", 0.2902, 0.1743, 0.3534], ["C", "4e", 0.289, 0.1996, 0.779], ["C", "4e", 0.3708, 0.2296, 0.4624], ["C", "4e", 0.3722, 0.0075, 0.8069], ["Cl", "4e", 0.1633, 0.719, 0.0408]], "relaxed_in": "r²SCAN+rVV10", "starting_structure": "a measured one from the Crystallography Open Database"}, "values": {"filled_shells": {"N 2p": {"electrons_per_atom": 3.4, "centre_eV": -5.69, "lower_mark_eV": -9.5, "upper_mark_eV": -2.3}, "H 1s": {"electrons_per_atom": 0.7, "centre_eV": -5.53, "lower_mark_eV": -9.6, "upper_mark_eV": -3.3}, "Pt 5d": {"electrons_per_atom": 8.5, "centre_eV": -1.79, "lower_mark_eV": -5.3, "upper_mark_eV": -0.2}, "C 2p": {"electrons_per_atom": 2.9, "centre_eV": -5.12, "lower_mark_eV": -9.1, "upper_mark_eV": -1.8}, "Cl 3p": {"electrons_per_atom": 5.5, "centre_eV": -2.28, "lower_mark_eV": -4.6, "upper_mark_eV": -0.4}}, "shares_within_0.3_eV_of_the_valence_band_top_percent": {"Pt 5d": 53, "Cl 3p": 45, "C 2p": 1, "the rest": 1}, "shares_within_0.3_eV_of_the_conduction_band_bottom_percent": {"C 2p": 48, "N 2p": 18, "Pt 5d": 13, "Cl 3p": 8, "H 1s": 4, "the rest": 8}, "shares_of_the_highest_filled_state_percent": {"Pt 5d": 51, "Cl 3p": 46, "C 2p": 1, "the rest": 1}, "shares_of_the_lowest_empty_state_percent": {"C 2p": 66, "N 2p": 22, "H 1s": 6, "the rest": 6}}, "ground_state": {"method": "r²SCAN+rVV10", "program": "our DFT code", "energy_above_hull_meV_per_atom": 152, "magnetic_order": "none"}, "run_times": {"this_property": ["Our DFT code, r²SCAN+rVV10 single point with density of states (74 atoms, 48 k-points, 320-point k-mesh for the density of states): 2.7 min on 16 vCPUs (AMD EPYC)."]}}